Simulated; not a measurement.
{"formula": "Cs2GeP2", "space_group": "Ibam", "property": "spin–orbit splittings at the band edges", "method": {"name": "r²SCAN with spin–orbit coupling", "program": "dft", "known_error": "In our tests on 11 semiconductors with no atom heavier than tellurium, r²SCAN's split-off energies were typically 5% under the measured ones (in Carrier and Wei, arXiv:cond-mat/0403409), while its gaps are usually too narrow, and its spin splittings have had only one test against measurement (Sakano et al., arXiv:1205.3005)."}, "notes": ["The bands, and so the gap, were made self-consistent with spin–orbit coupling, with no atom moved.", "The crystal has an inversion, which with time reversal keeps every level twofold, so no band's spins are split.", "Coordinates of k are in the reciprocal axes of the conventional cell.", "The remaining notes are on the crystal's structure and ground state.", "The gap in r²SCAN+rVV10 is typically 20 to 30% too narrow, by our tests."], "values": {"r²SCAN_gap_without_the_coupling_eV": 1.42, "r²SCAN_gap_with_the_coupling_eV": 1.42, "valence_top_at": "zone-boundary point k = (0, 1, 0)", "conduction_bottom_at": "near k = (0.34, 0.01, 0.37)", "valence_spin_splitting_meV": 0, "valence_spin_splitting_coefficient_α_eV_Å": 0, "conduction_spin_splitting_meV": 0, "conduction_spin_splitting_coefficient_α_eV_Å": 0}, "structure": {"cell": {"a": 7.416, "b": 14.221, "c": 6.367}, "sites": [["Cs", "8j", 0.1633, 0.3519, 0], ["Ge", "4a", 0, 0, 0.25], ["P", "8j", 0.1587, 0.0903, 0]], "relaxed_in": "r²SCAN+rVV10", "starting_structure": "a calculated one from the Alexandria database"}, "ground_state": {"method": "r²SCAN+rVV10", "program": "dft", "energy_above_hull_meV_per_atom": 0, "magnetic_order": "none"}, "notes_on_the_results": {"notes": ["Without the coupling, neither edge is a threefold level that lies clear of the other bands, so no split-off energy is given."]}, "run_times": {"this_property": ["r²SCAN single point, 2 runs (10 atoms): 4 s (32 k-points) and 11 s (120 k-points) on 4 vCPUs (AMD EPYC).", "r²SCAN single point with band energies, 2 runs (10 atoms, 32 k-points): 13 s (bands at 61 k-points) and 13 s (bands at 51 k-points) on 4 vCPUs (AMD EPYC).", "r²SCAN+SOC single point with band energies (10 atoms, 32 k-points, with a search for the band edges over many further k-points): 12 s on 16 vCPUs (AMD EPYC).", "Together these used 5.9 vCPU-minutes."]}}